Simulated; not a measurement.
{"series": "Binding of L, with a charge of −1, to give Ga(III) with 1 × L, at a net charge of +2", "what_changes": "the ligand L", "about": "These values are gathered from the members' own records, and the series may have further members that aren't given here. A pair of members is compared in the methods that have both. The methods disagree on it if two put it in opposite orders, each by more than any stated margin, and it's otherwise too close to tell if one is within that margin. Signs are counted likewise. A percentage is null where the mean size is within the margin. Agreement between methods doesn't show that they're right.", "quantities": [{"quantity": "log₁₀ K of binding, with 12 outer waters", "methods_and_checks": ["Single points in def2-TZVPD and SMD water, with any CCSD(T) in a local approximation (DLPNO) and near its basis limit, on B3LYP-D4's structures and vibrations of the lowest forms that a learned potential proposed, at 25 °C. Any CCSD(T) has ωB97M-V's outer waters. All methods share their arrangements, which scatter by about 6 kJ/mol a solute, so small differences between members may be chance. Against 553 binding constants that were measured, or follow from measured constants, ωB97M-V's values with 12 outer waters were 2.5 powers of ten off on average (50% of their mean size), with a mean error of +1.8. The other methods' average misses were: PBE0-D3(BJ) 3.3, r²SCAN-D4 2.9, CCSD(T) 2.5 (on 131). Between like-charged cases that differ only in the ion or the ligand, the 2741 changes were off by 67% of their measured mean size, and 92% of the 1754 of a power of ten or more had the right sign. Within one oxidation state, the 2708 changes were off by 67% of their measured mean size, and 92% of the 1736 of a power of ten or more had the right sign. The check of ωB97M-V, whose marks were 2 powers of ten, 50% and 85%, was missed."], "members": [{"member": "1,2,3-triazole, as C₂H₂N₃⁻", "note": "[Ga(H₂O)₆]³⁺ + C₂H₂N₃⁻ ⇌ [Ga(C₂H₃N₃)(OH)(H₂O)₄]²⁺ + H₂O.", "ωB97M-V": 7.3, "PBE0-D3(BJ)": 7.2, "r²SCAN-D4": 6.5, "CCSD(T)": 7.9}, {"member": "1,2,4-triazole, as C₂H₂N₃⁻", "note": "[Ga(H₂O)₆]³⁺ + C₂H₂N₃⁻ ⇌ [Ga(C₂H₃N₃)(OH)(H₂O)₄]²⁺ + H₂O.", "ωB97M-V": 8.5, "PBE0-D3(BJ)": 8.8, "r²SCAN-D4": 8.2, "CCSD(T)": 9.1}, {"member": "3-amino-1,2,4-triazole, as C₂H₃N₄⁻", "note": "[Ga(H₂O)₆]³⁺ + C₂H₃N₄⁻ ⇌ [Ga(C₂H₄N₄)(OH)(H₂O)₄]²⁺ + H₂O.", "ωB97M-V": 12.0, "PBE0-D3(BJ)": 11.9, "r²SCAN-D4": 11.5, "CCSD(T)": 11.6}, {"member": "5-aminotetrazolate, as CH₂N₅⁻", "note": "[Ga(H₂O)₆]³⁺ + CH₂N₅⁻ ⇌ [Ga(CH₃N₅)(OH)(H₂O)₄]²⁺ + H₂O.", "ωB97M-V": 4.3, "PBE0-D3(BJ)": 4.9, "r²SCAN-D4": 4.8, "CCSD(T)": 3.8}, {"member": "8-hydroxyquinolinate, as C₉H₆NO⁻", "note": "[Ga(H₂O)₆]³⁺ + C₉H₆NO⁻ ⇌ [Ga(C₉H₆NO)(H₂O)₄]²⁺ + 2 H₂O.", "ωB97M-V": 14.4, "PBE0-D3(BJ)": 15.3, "r²SCAN-D4": 13.2}, {"member": "L-alaninate, as C₃H₆NO₂⁻", "note": "[Ga(H₂O)₆]³⁺ + C₃H₆NO₂⁻ ⇌ [Ga(C₃H₆NO₂)(H₂O)₄]²⁺ + 2 H₂O.", "ωB97M-V": 10.9, "PBE0-D3(BJ)": 12.6, "r²SCAN-D4": 10.1, "CCSD(T)": 13.3}, {"member": "L-histidinate, as C₆H₈N₃O₂⁻", "note": "[Ga(H₂O)₆]³⁺ + C₆H₈N₃O₂⁻ ⇌ [Ga(C₆H₈N₃O₂)(H₂O)₃]²⁺ + 3 H₂O.", "ωB97M-V": 13.7, "PBE0-D3(BJ)": 16.3, "r²SCAN-D4": 13.0}, {"member": "L-lactate, as C₃H₅O₃⁻", "note": "[Ga(H₂O)₆]³⁺ + C₃H₅O₃⁻ ⇌ [Ga(C₃H₅O₃)(H₂O)₄]²⁺ + 2 H₂O.", "ωB97M-V": 6.7, "PBE0-D3(BJ)": 8.1, "r²SCAN-D4": 7.2, "CCSD(T)": 8.7}, {"member": "L-methioninate, as C₅H₁₀NO₂S⁻", "note": "[Ga(H₂O)₆]³⁺ + C₅H₁₀NO₂S⁻ ⇌ [Ga(C₅H₁₀NO₂S)(H₂O)₄]²⁺ + 2 H₂O.", "ωB97M-V": 9.0, "PBE0-D3(BJ)": 11.5, "r²SCAN-D4": 9.4}, {"member": "L-prolinate, as C₅H₈NO₂⁻", "note": "[Ga(H₂O)₆]³⁺ + C₅H₈NO₂⁻ ⇌ [Ga(C₅H₈NO₂)(H₂O)₄]²⁺ + 2 H₂O.", "ωB97M-V": 11.8, "PBE0-D3(BJ)": 12.3, "r²SCAN-D4": 10.8}, {"member": "L-serinate, as C₃H₆NO₃⁻", "note": "[Ga(H₂O)₆]³⁺ + C₃H₆NO₃⁻ ⇌ [Ga(C₃H₆NO₃)(H₂O)₄]²⁺ + 2 H₂O.", "ωB97M-V": 9.7, "PBE0-D3(BJ)": 11.4, "r²SCAN-D4": 9.5, "CCSD(T)": 11.9}, {"member": "acetate, as C₂H₃O₂⁻", "note": "[Ga(H₂O)₆]³⁺ + C₂H₃O₂⁻ ⇌ [Ga(C₂H₃O₂)(H₂O)₅]²⁺ + H₂O. Its record lists a doubt.", "ωB97M-V": 4.5, "PBE0-D3(BJ)": 5.3, "r²SCAN-D4": 4.8, "CCSD(T)": 5.3}, {"member": "acetohydroxamate, as C₂H₄NO₂⁻", "note": "[Ga(H₂O)₆]³⁺ + C₂H₄NO₂⁻ ⇌ [Ga(C₂H₄NO₂)(H₂O)₄]²⁺ + 2 H₂O.", "ωB97M-V": 12.2, "PBE0-D3(BJ)": 13.4, "r²SCAN-D4": 11.9, "CCSD(T)": 13.8}, {"member": "acetylacetonate, as C₅H₇O₂⁻", "note": "[Ga(H₂O)₆]³⁺ + C₅H₇O₂⁻ ⇌ [Ga(C₅H₇O₂)(H₂O)₄]²⁺ + 2 H₂O.", "ωB97M-V": 11.8, "PBE0-D3(BJ)": 12.7, "r²SCAN-D4": 11.8, "CCSD(T)": 12.7}, {"member": "benzimidazole, as C₇H₅N₂⁻", "note": "[Ga(H₂O)₆]³⁺ + C₇H₅N₂⁻ ⇌ [Ga(C₇H₆N₂)(OH)(H₂O)₄]²⁺ + H₂O.", "ωB97M-V": 15.2, "PBE0-D3(BJ)": 14.4, "r²SCAN-D4": 14.6}, {"member": "benzoate, as C₇H₅O₂⁻", "note": "[Ga(H₂O)₆]³⁺ + C₇H₅O₂⁻ ⇌ [Ga(C₇H₅O₂)(H₂O)₅]²⁺ + H₂O.", "ωB97M-V": 7.4, "PBE0-D3(BJ)": 7.4, "r²SCAN-D4": 7.0}, {"member": "benzotriazole, as C₆H₄N₃⁻", "note": "[Ga(H₂O)₆]³⁺ + C₆H₄N₃⁻ ⇌ [Ga(C₆H₅N₃)(OH)(H₂O)₄]²⁺ + H₂O.", "ωB97M-V": 6.0, "PBE0-D3(BJ)": 5.3, "r²SCAN-D4": 5.0}, {"member": "bicinate, as C₆H₁₂NO₄⁻", "note": "[Ga(H₂O)₆]³⁺ + C₆H₁₂NO₄⁻ ⇌ [Ga(C₆H₁₂NO₄)(H₂O)₂]²⁺ + 4 H₂O.", "ωB97M-V": 11.7, "PBE0-D3(BJ)": 14.1, "r²SCAN-D4": 12.2}, {"member": "bromide, as Br⁻", "note": "[Ga(H₂O)₆]³⁺ + Br⁻ ⇌ [GaBr(H₂O)₅]²⁺ + H₂O.", "ωB97M-V": -2.6, "PBE0-D3(BJ)": -2.7, "r²SCAN-D4": -3.2, "CCSD(T)": -0.9}, {"member": "chloride, as Cl⁻", "note": "[Ga(H₂O)₆]³⁺ + Cl⁻ ⇌ [GaCl(H₂O)₅]²⁺ + H₂O.", "ωB97M-V": -3.6, "PBE0-D3(BJ)": -3.3, "r²SCAN-D4": -4.1, "CCSD(T)": -1.7}, {"member": "cyanide, as CN⁻", "note": "[Ga(H₂O)₆]³⁺ + CN⁻ ⇌ [Ga(CN)(H₂O)₅]²⁺ + H₂O.", "ωB97M-V": 7.2, "PBE0-D3(BJ)": 8.0, "r²SCAN-D4": 7.0, "CCSD(T)": 9.5}, {"member": "fluoride, as F⁻", "note": "[Ga(H₂O)₆]³⁺ + F⁻ ⇌ [GaF(H₂O)₅]²⁺ + H₂O.", "ωB97M-V": 6.8, "PBE0-D3(BJ)": 6.6, "r²SCAN-D4": 6.7, "CCSD(T)": 9.0}, {"member": "formate, as CHO₂⁻", "note": "[Ga(H₂O)₆]³⁺ + CHO₂⁻ ⇌ [Ga(CHO₂)(H₂O)₅]²⁺ + H₂O.", "ωB97M-V": 1.9, "PBE0-D3(BJ)": 3.4, "r²SCAN-D4": 2.6, "CCSD(T)": 3.1}, {"member": "glycinate, as C₂H₄NO₂⁻", "note": "[Ga(H₂O)₆]³⁺ + C₂H₄NO₂⁻ ⇌ [Ga(C₂H₄NO₂)(H₂O)₄]²⁺ + 2 H₂O.", "ωB97M-V": 9.1, "PBE0-D3(BJ)": 10.3, "r²SCAN-D4": 8.4, "CCSD(T)": 11.6}, {"member": "glycolate, as C₂H₃O₃⁻", "note": "[Ga(H₂O)₆]³⁺ + C₂H₃O₃⁻ ⇌ [Ga(C₂H₃O₃)(H₂O)₄]²⁺ + 2 H₂O.", "ωB97M-V": 7.7, "PBE0-D3(BJ)": 9.2, "r²SCAN-D4": 8.3, "CCSD(T)": 9.9}, {"member": "hexafluoroacetylacetonate, as C₅HF₆O₂⁻", "note": "[Ga(H₂O)₆]³⁺ + C₅HF₆O₂⁻ ⇌ [Ga(C₅HF₆O₂)(H₂O)₄]²⁺ + 2 H₂O.", "ωB97M-V": 0.8, "PBE0-D3(BJ)": 2.9, "r²SCAN-D4": 1.5}, {"member": "hypophosphite, as H₂PO₂⁻", "note": "[Ga(H₂O)₆]³⁺ + H₂PO₂⁻ ⇌ [Ga(H₂PO₂)(H₂O)₅]²⁺ + H₂O.", "ωB97M-V": 3.7, "PBE0-D3(BJ)": 4.2, "r²SCAN-D4": 3.5, "CCSD(T)": 4.8}, {"member": "imidazole, as C₃H₃N₂⁻", "note": "[Ga(H₂O)₆]³⁺ + C₃H₃N₂⁻ ⇌ [Ga(C₃H₄N₂)(OH)(H₂O)₄]²⁺ + H₂O.", "ωB97M-V": 18.0, "PBE0-D3(BJ)": 17.4, "r²SCAN-D4": 17.0, "CCSD(T)": 18.7}, {"member": "iodide, as I⁻", "note": "[Ga(H₂O)₆]³⁺ + I⁻ ⇌ [GaI(H₂O)₅]²⁺ + H₂O.", "ωB97M-V": -6.4, "PBE0-D3(BJ)": -6.2, "r²SCAN-D4": -6.5, "CCSD(T)": -4.8}, {"member": "maltolate, as C₆H₅O₃⁻", "note": "[Ga(H₂O)₆]³⁺ + C₆H₅O₃⁻ ⇌ [Ga(C₆H₅O₃)(H₂O)₄]²⁺ + 2 H₂O.", "ωB97M-V": 14.3, "PBE0-D3(BJ)": 14.9, "r²SCAN-D4": 13.7}, {"member": "methanesulfonate, as CH₃O₃S⁻", "note": "[Ga(H₂O)₆]³⁺ + CH₃O₃S⁻ ⇌ [Ga(CH₃O₃S)(H₂O)₅]²⁺ + H₂O.", "ωB97M-V": 1.4, "PBE0-D3(BJ)": 1.0, "r²SCAN-D4": 0.9, "CCSD(T)": 2.0}, {"member": "methanethiolate, as CH₃S⁻", "note": "[Ga(H₂O)₆]³⁺ + CH₃S⁻ ⇌ [Ga(CH₃S)(H₂O)₅]²⁺ + H₂O. Its record lists a doubt.", "ωB97M-V": 7.0, "PBE0-D3(BJ)": 6.9, "r²SCAN-D4": 6.2, "CCSD(T)": 8.7}, {"member": "nitrate, as NO₃⁻", "note": "[Ga(H₂O)₆]³⁺ + NO₃⁻ ⇌ [Ga(NO₃)(H₂O)₅]²⁺ + H₂O.", "ωB97M-V": -0.9, "PBE0-D3(BJ)": 0.2, "r²SCAN-D4": 0.2, "CCSD(T)": 0.7}, {"member": "nitrite, as NO₂⁻", "note": "[Ga(H₂O)₆]³⁺ + NO₂⁻ ⇌ [Ga(NO₂)(H₂O)₅]²⁺ + H₂O.", "ωB97M-V": 2.6, "PBE0-D3(BJ)": 3.0, "r²SCAN-D4": 2.5, "CCSD(T)": 4.4}, {"member": "peroxide, as HO₂⁻", "note": "[Ga(H₂O)₆]³⁺ + HO₂⁻ ⇌ [Ga(HO₂)(H₂O)₅]²⁺ + H₂O.", "ωB97M-V": 8.3, "PBE0-D3(BJ)": 8.3, "r²SCAN-D4": 7.8, "CCSD(T)": 10.2}, {"member": "phenolate, as C₆H₅O⁻", "note": "[Ga(H₂O)₆]³⁺ + C₆H₅O⁻ ⇌ [Ga(C₆H₅O)(H₂O)₅]²⁺ + H₂O.", "ωB97M-V": 5.5, "PBE0-D3(BJ)": 5.1, "r²SCAN-D4": 3.6, "CCSD(T)": 6.5}, {"member": "phosphate, as H₂PO₄⁻", "note": "[Ga(H₂O)₆]³⁺ + H₂PO₄⁻ ⇌ [Ga(H₂PO₄)(H₂O)₅]²⁺ + H₂O.", "ωB97M-V": 3.1, "PBE0-D3(BJ)": 3.8, "r²SCAN-D4": 2.5, "CCSD(T)": 3.7}, {"member": "picolinate, as C₆H₄NO₂⁻", "note": "[Ga(H₂O)₆]³⁺ + C₆H₄NO₂⁻ ⇌ [Ga(C₆H₄NO₂)(H₂O)₄]²⁺ + 2 H₂O.", "ωB97M-V": 6.6, "PBE0-D3(BJ)": 7.9, "r²SCAN-D4": 6.3, "CCSD(T)": 8.5}, {"member": "pyrazole, as C₃H₃N₂⁻", "note": "[Ga(H₂O)₆]³⁺ + C₃H₃N₂⁻ ⇌ [Ga(C₃H₄N₂)(OH)(H₂O)₄]²⁺ + H₂O.", "ωB97M-V": 13.7, "PBE0-D3(BJ)": 13.4, "r²SCAN-D4": 12.7, "CCSD(T)": 14.1}, {"member": "silicate, as H₃SiO₄⁻", "note": "[Ga(H₂O)₆]³⁺ + H₃SiO₄⁻ ⇌ [Ga(H₃SiO₄)(H₂O)₅]²⁺ + H₂O.", "ωB97M-V": 6.9, "PBE0-D3(BJ)": 6.5, "r²SCAN-D4": 5.6, "CCSD(T)": 7.7}, {"member": "succinimidate, as C₄H₄NO₂⁻", "note": "[Ga(H₂O)₆]³⁺ + C₄H₄NO₂⁻ ⇌ [Ga(C₄H₅NO₂)(OH)(H₂O)₄]²⁺ + H₂O. Its record lists a doubt.", "ωB97M-V": 4.6, "PBE0-D3(BJ)": 5.7, "r²SCAN-D4": 5.4, "CCSD(T)": 5.6}, {"member": "sulfamate, as H₂NSO₃⁻", "note": "[Ga(H₂O)₆]³⁺ + H₂NSO₃⁻ ⇌ [Ga(H₂NSO₃)(H₂O)₅]²⁺ + H₂O.", "ωB97M-V": -1.4, "PBE0-D3(BJ)": -0.1, "r²SCAN-D4": -0.6, "CCSD(T)": -0.9}, {"member": "sulfide, as HS⁻", "note": "[Ga(H₂O)₆]³⁺ + HS⁻ ⇌ [Ga(HS)(H₂O)₅]²⁺ + H₂O.", "ωB97M-V": 5.5, "PBE0-D3(BJ)": 5.3, "r²SCAN-D4": 4.5, "CCSD(T)": 7.4}, {"member": "tetrazolate, as CHN₄⁻", "note": "[Ga(H₂O)₆]³⁺ + CHN₄⁻ ⇌ [Ga(CHN₄)(H₂O)₅]²⁺ + H₂O.", "ωB97M-V": 3.9, "PBE0-D3(BJ)": 3.8, "r²SCAN-D4": 3.4, "CCSD(T)": 4.4}, {"member": "thiocyanate, as NCS⁻", "note": "[Ga(H₂O)₆]³⁺ + NCS⁻ ⇌ [Ga(NCS)(H₂O)₅]²⁺ + H₂O.", "ωB97M-V": -2.9, "PBE0-D3(BJ)": -1.8, "r²SCAN-D4": -2.6, "CCSD(T)": -2.9}, {"member": "trifluoroacetate, as C₂F₃O₂⁻", "note": "[Ga(H₂O)₆]³⁺ + C₂F₃O₂⁻ ⇌ [Ga(C₂F₃O₂)(H₂O)₅]²⁺ + H₂O.", "ωB97M-V": 2.6, "PBE0-D3(BJ)": 3.9, "r²SCAN-D4": 2.9, "CCSD(T)": 3.5}, {"member": "β-alaninate, as C₃H₆NO₂⁻", "note": "[Ga(H₂O)₆]³⁺ + C₃H₆NO₂⁻ ⇌ [Ga(C₃H₇NO₂)(OH)(H₂O)₄]²⁺ + H₂O.", "ωB97M-V": 8.1, "PBE0-D3(BJ)": 8.2, "r²SCAN-D4": 7.5, "CCSD(T)": 9.2}], "agreement": {"margin": 0.5, "all methods": {"on_each_member's_sign": {"agree": 45, "disagree": 1, "too_close_to_tell": 1}, "on_each_pair's_order": {"agree": 949, "disagree": 25, "too_close_to_tell": 107}}, "PBE0-D3(BJ) against ωB97M-V": {"on_each_member's_sign": {"agree": 45, "disagree": 0, "too_close_to_tell": 2}, "on_each_pair's_order": {"agree": 977, "disagree": 12, "too_close_to_tell": 92}, "mean_difference": 0.64, "mean_absolute_difference_as_percent_of_the_mean_size": 11.4, "mean_absolute_difference_in_changes_between_members_as_percent_of_their_mean_size": 16.2}, "r²SCAN-D4 against ωB97M-V": {"on_each_member's_sign": {"agree": 46, "disagree": 0, "too_close_to_tell": 1}, "on_each_pair's_order": {"agree": 992, "disagree": 6, "too_close_to_tell": 83}, "mean_difference": -0.285, "mean_absolute_difference_as_percent_of_the_mean_size": 8.3, "mean_absolute_difference_in_changes_between_members_as_percent_of_their_mean_size": 12.0}, "CCSD(T) against ωB97M-V": {"on_each_member's_sign": {"agree": 36, "disagree": 1}, "on_each_pair's_order": {"agree": 596, "disagree": 8, "too_close_to_tell": 62}, "mean_difference": 1.24, "mean_absolute_difference_as_percent_of_the_mean_size": 19.8, "mean_absolute_difference_in_changes_between_members_as_percent_of_their_mean_size": 15.4}}}, {"quantity": "log₁₀ K of binding, with no outer waters", "methods_and_checks": ["Single points in def2-TZVPD and SMD water, with any CCSD(T) in a local approximation (DLPNO) and near its basis limit, on B3LYP-D4's structures and vibrations of the lowest forms that a learned potential proposed, at 25 °C. Each species' form was chosen by ωB97M-V, allowing for outer waters, and so needn't be its lowest without them, or in another method. Against 553 binding constants that were measured, or follow from measured constants, ωB97M-V's values with no outer waters were 9.3 powers of ten off on average (185% of their mean size), with a mean error of +9.3. The other methods' average misses were: PBE0-D3(BJ) 10.0, r²SCAN-D4 10.1, LC-ωPBE-D3(BJ) 10.4, CCSD(T) 9.1 (on 188). Between like-charged cases that differ only in the ion or the ligand, the 2741 changes were off by 121% of their measured mean size, and 93% of the 1754 of a power of ten or more had the right sign. Within one oxidation state, the 2708 changes were off by 120% of their measured mean size, and 93% of the 1736 of a power of ten or more had the right sign. The check of ωB97M-V, whose marks were 2 powers of ten, 50% and 85%, was missed."], "members": [{"member": "1,2,3-triazole, as C₂H₂N₃⁻", "note": "[Ga(H₂O)₆]³⁺ + C₂H₂N₃⁻ ⇌ [Ga(C₂H₃N₃)(OH)(H₂O)₄]²⁺ + H₂O.", "ωB97M-V": 17.8, "PBE0-D3(BJ)": 18.9, "r²SCAN-D4": 18.5, "LC-ωPBE-D3(BJ)": 19.6, "CCSD(T)": 18.5}, {"member": "1,2,4-triazole, as C₂H₂N₃⁻", "note": "[Ga(H₂O)₆]³⁺ + C₂H₂N₃⁻ ⇌ [Ga(C₂H₃N₃)(OH)(H₂O)₄]²⁺ + H₂O.", "ωB97M-V": 19.6, "PBE0-D3(BJ)": 20.6, "r²SCAN-D4": 20.0, "LC-ωPBE-D3(BJ)": 21.5, "CCSD(T)": 20.1}, {"member": "3-amino-1,2,4-triazole, as C₂H₃N₄⁻", "note": "[Ga(H₂O)₆]³⁺ + C₂H₃N₄⁻ ⇌ [Ga(C₂H₄N₄)(OH)(H₂O)₄]²⁺ + H₂O.", "ωB97M-V": 24.0, "PBE0-D3(BJ)": 25.9, "r²SCAN-D4": 25.3, "LC-ωPBE-D3(BJ)": 26.4, "CCSD(T)": 23.6}, {"member": "5-aminotetrazolate, as CH₂N₅⁻", "note": "[Ga(H₂O)₆]³⁺ + CH₂N₅⁻ ⇌ [Ga(CH₃N₅)(OH)(H₂O)₄]²⁺ + H₂O.", "ωB97M-V": 14.8, "PBE0-D3(BJ)": 16.5, "r²SCAN-D4": 16.1, "LC-ωPBE-D3(BJ)": 16.7, "CCSD(T)": 14.3}, {"member": "8-hydroxyquinolinate, as C₉H₆NO⁻", "note": "[Ga(H₂O)₆]³⁺ + C₉H₆NO⁻ ⇌ [Ga(C₉H₆NO)(H₂O)₄]²⁺ + 2 H₂O.", "ωB97M-V": 27.5, "PBE0-D3(BJ)": 27.9, "r²SCAN-D4": 26.8, "LC-ωPBE-D3(BJ)": 29.2}, {"member": "L-alaninate, as C₃H₆NO₂⁻", "note": "[Ga(H₂O)₆]³⁺ + C₃H₆NO₂⁻ ⇌ [Ga(C₃H₆NO₂)(H₂O)₄]²⁺ + 2 H₂O.", "ωB97M-V": 22.1, "PBE0-D3(BJ)": 23.1, "r²SCAN-D4": 22.1, "LC-ωPBE-D3(BJ)": 23.8, "CCSD(T)": 24.5}, {"member": "L-histidinate, as C₆H₈N₃O₂⁻", "note": "[Ga(H₂O)₆]³⁺ + C₆H₈N₃O₂⁻ ⇌ [Ga(C₆H₈N₃O₂)(H₂O)₃]²⁺ + 3 H₂O.", "ωB97M-V": 30.1, "PBE0-D3(BJ)": 31.3, "r²SCAN-D4": 29.5, "LC-ωPBE-D3(BJ)": 33.4}, {"member": "L-lactate, as C₃H₅O₃⁻", "note": "[Ga(H₂O)₆]³⁺ + C₃H₅O₃⁻ ⇌ [Ga(C₃H₅O₃)(H₂O)₄]²⁺ + 2 H₂O.", "ωB97M-V": 12.9, "PBE0-D3(BJ)": 12.8, "r²SCAN-D4": 12.4, "LC-ωPBE-D3(BJ)": 13.5, "CCSD(T)": 14.9}, {"member": "L-methioninate, as C₅H₁₀NO₂S⁻", "note": "[Ga(H₂O)₆]³⁺ + C₅H₁₀NO₂S⁻ ⇌ [Ga(C₅H₁₀NO₂S)(H₂O)₄]²⁺ + 2 H₂O.", "ωB97M-V": 21.7, "PBE0-D3(BJ)": 23.8, "r²SCAN-D4": 22.5, "LC-ωPBE-D3(BJ)": 23.9}, {"member": "L-prolinate, as C₅H₈NO₂⁻", "note": "[Ga(H₂O)₆]³⁺ + C₅H₈NO₂⁻ ⇌ [Ga(C₅H₈NO₂)(H₂O)₄]²⁺ + 2 H₂O.", "ωB97M-V": 21.9, "PBE0-D3(BJ)": 22.6, "r²SCAN-D4": 21.5, "LC-ωPBE-D3(BJ)": 23.4}, {"member": "L-serinate, as C₃H₆NO₃⁻", "note": "[Ga(H₂O)₆]³⁺ + C₃H₆NO₃⁻ ⇌ [Ga(C₃H₆NO₃)(H₂O)₄]²⁺ + 2 H₂O.", "ωB97M-V": 22.1, "PBE0-D3(BJ)": 23.3, "r²SCAN-D4": 22.3, "LC-ωPBE-D3(BJ)": 23.6, "CCSD(T)": 24.3}, {"member": "acetate, as C₂H₃O₂⁻", "note": "[Ga(H₂O)₆]³⁺ + C₂H₃O₂⁻ ⇌ [Ga(C₂H₃O₂)(H₂O)₅]²⁺ + H₂O. Its record lists a doubt.", "ωB97M-V": 14.3, "PBE0-D3(BJ)": 14.9, "r²SCAN-D4": 15.3, "LC-ωPBE-D3(BJ)": 14.4, "CCSD(T)": 15.1}, {"member": "acetohydroxamate, as C₂H₄NO₂⁻", "note": "[Ga(H₂O)₆]³⁺ + C₂H₄NO₂⁻ ⇌ [Ga(C₂H₄NO₂)(H₂O)₄]²⁺ + 2 H₂O.", "ωB97M-V": 27.0, "PBE0-D3(BJ)": 26.7, "r²SCAN-D4": 26.6, "LC-ωPBE-D3(BJ)": 27.4, "CCSD(T)": 28.6}, {"member": "acetylacetonate, as C₅H₇O₂⁻", "note": "[Ga(H₂O)₆]³⁺ + C₅H₇O₂⁻ ⇌ [Ga(C₅H₇O₂)(H₂O)₄]²⁺ + 2 H₂O.", "ωB97M-V": 24.5, "PBE0-D3(BJ)": 24.5, "r²SCAN-D4": 24.1, "LC-ωPBE-D3(BJ)": 25.1, "CCSD(T)": 25.4}, {"member": "benzimidazole, as C₇H₅N₂⁻", "note": "[Ga(H₂O)₆]³⁺ + C₇H₅N₂⁻ ⇌ [Ga(C₇H₆N₂)(OH)(H₂O)₄]²⁺ + H₂O.", "ωB97M-V": 24.1, "PBE0-D3(BJ)": 24.4, "r²SCAN-D4": 23.6, "LC-ωPBE-D3(BJ)": 26.3}, {"member": "benzoate, as C₇H₅O₂⁻", "note": "[Ga(H₂O)₆]³⁺ + C₇H₅O₂⁻ ⇌ [Ga(C₇H₅O₂)(H₂O)₅]²⁺ + H₂O.", "ωB97M-V": 13.5, "PBE0-D3(BJ)": 14.3, "r²SCAN-D4": 14.6, "LC-ωPBE-D3(BJ)": 13.6}, {"member": "benzotriazole, as C₆H₄N₃⁻", "note": "[Ga(H₂O)₆]³⁺ + C₆H₄N₃⁻ ⇌ [Ga(C₆H₅N₃)(OH)(H₂O)₄]²⁺ + H₂O.", "ωB97M-V": 16.0, "PBE0-D3(BJ)": 16.8, "r²SCAN-D4": 16.3, "LC-ωPBE-D3(BJ)": 17.9}, {"member": "bicinate, as C₆H₁₂NO₄⁻", "note": "[Ga(H₂O)₆]³⁺ + C₆H₁₂NO₄⁻ ⇌ [Ga(C₆H₁₂NO₄)(H₂O)₂]²⁺ + 4 H₂O.", "ωB97M-V": 25.0, "PBE0-D3(BJ)": 24.7, "r²SCAN-D4": 23.1, "LC-ωPBE-D3(BJ)": 27.5}, {"member": "bromide, as Br⁻", "note": "[Ga(H₂O)₆]³⁺ + Br⁻ ⇌ [GaBr(H₂O)₅]²⁺ + H₂O.", "ωB97M-V": 8.2, "PBE0-D3(BJ)": 9.1, "r²SCAN-D4": 8.5, "LC-ωPBE-D3(BJ)": 8.9, "CCSD(T)": 10.0}, {"member": "chloride, as Cl⁻", "note": "[Ga(H₂O)₆]³⁺ + Cl⁻ ⇌ [GaCl(H₂O)₅]²⁺ + H₂O.", "ωB97M-V": 11.7, "PBE0-D3(BJ)": 12.4, "r²SCAN-D4": 12.0, "LC-ωPBE-D3(BJ)": 12.3, "CCSD(T)": 13.5}, {"member": "cyanide, as CN⁻", "note": "[Ga(H₂O)₆]³⁺ + CN⁻ ⇌ [Ga(CN)(H₂O)₅]²⁺ + H₂O.", "ωB97M-V": 13.5, "PBE0-D3(BJ)": 15.3, "r²SCAN-D4": 14.2, "LC-ωPBE-D3(BJ)": 15.1, "CCSD(T)": 15.9}, {"member": "fluoride, as F⁻", "note": "[Ga(H₂O)₆]³⁺ + F⁻ ⇌ [GaF(H₂O)₅]²⁺ + H₂O.", "ωB97M-V": 23.6, "PBE0-D3(BJ)": 23.5, "r²SCAN-D4": 24.7, "LC-ωPBE-D3(BJ)": 22.6, "CCSD(T)": 25.7}, {"member": "formate, as CHO₂⁻", "note": "[Ga(H₂O)₆]³⁺ + CHO₂⁻ ⇌ [Ga(CHO₂)(H₂O)₅]²⁺ + H₂O.", "ωB97M-V": 12.6, "PBE0-D3(BJ)": 12.9, "r²SCAN-D4": 13.2, "LC-ωPBE-D3(BJ)": 12.4, "CCSD(T)": 13.8}, {"member": "glycinate, as C₂H₄NO₂⁻", "note": "[Ga(H₂O)₆]³⁺ + C₂H₄NO₂⁻ ⇌ [Ga(C₂H₄NO₂)(H₂O)₄]²⁺ + 2 H₂O.", "ωB97M-V": 21.9, "PBE0-D3(BJ)": 22.8, "r²SCAN-D4": 21.9, "LC-ωPBE-D3(BJ)": 23.3, "CCSD(T)": 24.3}, {"member": "glycolate, as C₂H₃O₃⁻", "note": "[Ga(H₂O)₆]³⁺ + C₂H₃O₃⁻ ⇌ [Ga(C₂H₃O₃)(H₂O)₄]²⁺ + 2 H₂O.", "ωB97M-V": 12.1, "PBE0-D3(BJ)": 11.9, "r²SCAN-D4": 11.6, "LC-ωPBE-D3(BJ)": 12.5, "CCSD(T)": 14.3}, {"member": "hexafluoroacetylacetonate, as C₅HF₆O₂⁻", "note": "[Ga(H₂O)₆]³⁺ + C₅HF₆O₂⁻ ⇌ [Ga(C₅HF₆O₂)(H₂O)₄]²⁺ + 2 H₂O.", "ωB97M-V": 9.8, "PBE0-D3(BJ)": 9.9, "r²SCAN-D4": 9.5, "LC-ωPBE-D3(BJ)": 10.3}, {"member": "hypophosphite, as H₂PO₂⁻", "note": "[Ga(H₂O)₆]³⁺ + H₂PO₂⁻ ⇌ [Ga(H₂PO₂)(H₂O)₅]²⁺ + H₂O.", "ωB97M-V": 12.7, "PBE0-D3(BJ)": 13.2, "r²SCAN-D4": 13.0, "LC-ωPBE-D3(BJ)": 13.1, "CCSD(T)": 13.8}, {"member": "imidazole, as C₃H₃N₂⁻", "note": "[Ga(H₂O)₆]³⁺ + C₃H₃N₂⁻ ⇌ [Ga(C₃H₄N₂)(OH)(H₂O)₄]²⁺ + H₂O.", "ωB97M-V": 27.0, "PBE0-D3(BJ)": 27.7, "r²SCAN-D4": 27.1, "LC-ωPBE-D3(BJ)": 29.1, "CCSD(T)": 27.6}, {"member": "iodide, as I⁻", "note": "[Ga(H₂O)₆]³⁺ + I⁻ ⇌ [GaI(H₂O)₅]²⁺ + H₂O.", "ωB97M-V": 4.6, "PBE0-D3(BJ)": 5.8, "r²SCAN-D4": 4.7, "LC-ωPBE-D3(BJ)": 5.3, "CCSD(T)": 6.2}, {"member": "maltolate, as C₆H₅O₃⁻", "note": "[Ga(H₂O)₆]³⁺ + C₆H₅O₃⁻ ⇌ [Ga(C₆H₅O₃)(H₂O)₄]²⁺ + 2 H₂O.", "ωB97M-V": 26.9, "PBE0-D3(BJ)": 26.5, "r²SCAN-D4": 26.0, "LC-ωPBE-D3(BJ)": 27.5}, {"member": "methanesulfonate, as CH₃O₃S⁻", "note": "[Ga(H₂O)₆]³⁺ + CH₃O₃S⁻ ⇌ [Ga(CH₃O₃S)(H₂O)₅]²⁺ + H₂O.", "ωB97M-V": 4.8, "PBE0-D3(BJ)": 5.3, "r²SCAN-D4": 5.1, "LC-ωPBE-D3(BJ)": 5.0, "CCSD(T)": 5.4}, {"member": "methanethiolate, as CH₃S⁻", "note": "[Ga(H₂O)₆]³⁺ + CH₃S⁻ ⇌ [Ga(CH₃S)(H₂O)₅]²⁺ + H₂O. Its record lists a doubt.", "ωB97M-V": 21.6, "PBE0-D3(BJ)": 23.1, "r²SCAN-D4": 22.0, "LC-ωPBE-D3(BJ)": 23.1, "CCSD(T)": 23.4}, {"member": "nitrate, as NO₃⁻", "note": "[Ga(H₂O)₆]³⁺ + NO₃⁻ ⇌ [Ga(NO₃)(H₂O)₅]²⁺ + H₂O.", "ωB97M-V": 2.7, "PBE0-D3(BJ)": 2.6, "r²SCAN-D4": 3.4, "LC-ωPBE-D3(BJ)": 2.2, "CCSD(T)": 4.3}, {"member": "nitrite, as NO₂⁻", "note": "[Ga(H₂O)₆]³⁺ + NO₂⁻ ⇌ [Ga(NO₂)(H₂O)₅]²⁺ + H₂O.", "ωB97M-V": 7.3, "PBE0-D3(BJ)": 7.1, "r²SCAN-D4": 7.9, "LC-ωPBE-D3(BJ)": 6.8, "CCSD(T)": 9.1}, {"member": "peroxide, as HO₂⁻", "note": "[Ga(H₂O)₆]³⁺ + HO₂⁻ ⇌ [Ga(HO₂)(H₂O)₅]²⁺ + H₂O.", "ωB97M-V": 20.5, "PBE0-D3(BJ)": 21.0, "r²SCAN-D4": 21.7, "LC-ωPBE-D3(BJ)": 20.3, "CCSD(T)": 22.4}, {"member": "phenolate, as C₆H₅O⁻", "note": "[Ga(H₂O)₆]³⁺ + C₆H₅O⁻ ⇌ [Ga(C₆H₅O)(H₂O)₅]²⁺ + H₂O.", "ωB97M-V": 17.0, "PBE0-D3(BJ)": 16.6, "r²SCAN-D4": 15.9, "LC-ωPBE-D3(BJ)": 17.3, "CCSD(T)": 18.0}, {"member": "phosphate, as H₂PO₄⁻", "note": "[Ga(H₂O)₆]³⁺ + H₂PO₄⁻ ⇌ [Ga(H₂PO₄)(H₂O)₅]²⁺ + H₂O.", "ωB97M-V": 11.2, "PBE0-D3(BJ)": 11.9, "r²SCAN-D4": 11.8, "LC-ωPBE-D3(BJ)": 11.6, "CCSD(T)": 11.9}, {"member": "picolinate, as C₆H₄NO₂⁻", "note": "[Ga(H₂O)₆]³⁺ + C₆H₄NO₂⁻ ⇌ [Ga(C₆H₄NO₂)(H₂O)₄]²⁺ + 2 H₂O.", "ωB97M-V": 19.4, "PBE0-D3(BJ)": 20.3, "r²SCAN-D4": 19.6, "LC-ωPBE-D3(BJ)": 21.0, "CCSD(T)": 21.3}, {"member": "pyrazole, as C₃H₃N₂⁻", "note": "[Ga(H₂O)₆]³⁺ + C₃H₃N₂⁻ ⇌ [Ga(C₃H₄N₂)(OH)(H₂O)₄]²⁺ + H₂O.", "ωB97M-V": 26.3, "PBE0-D3(BJ)": 27.2, "r²SCAN-D4": 26.5, "LC-ωPBE-D3(BJ)": 28.3, "CCSD(T)": 26.7}, {"member": "silicate, as H₃SiO₄⁻", "note": "[Ga(H₂O)₆]³⁺ + H₃SiO₄⁻ ⇌ [Ga(H₃SiO₄)(H₂O)₅]²⁺ + H₂O.", "ωB97M-V": 19.6, "PBE0-D3(BJ)": 20.4, "r²SCAN-D4": 20.3, "LC-ωPBE-D3(BJ)": 20.0, "CCSD(T)": 20.5}, {"member": "succinimidate, as C₄H₄NO₂⁻", "note": "[Ga(H₂O)₆]³⁺ + C₄H₄NO₂⁻ ⇌ [Ga(C₄H₅NO₂)(OH)(H₂O)₄]²⁺ + H₂O. Its record lists a doubt.", "ωB97M-V": 15.3, "PBE0-D3(BJ)": 15.7, "r²SCAN-D4": 15.6, "LC-ωPBE-D3(BJ)": 16.2, "CCSD(T)": 16.2}, {"member": "sulfamate, as H₂NSO₃⁻", "note": "[Ga(H₂O)₆]³⁺ + H₂NSO₃⁻ ⇌ [Ga(H₂NSO₃)(H₂O)₅]²⁺ + H₂O.", "ωB97M-V": 4.1, "PBE0-D3(BJ)": 5.1, "r²SCAN-D4": 5.1, "LC-ωPBE-D3(BJ)": 4.4, "CCSD(T)": 4.6}, {"member": "sulfide, as HS⁻", "note": "[Ga(H₂O)₆]³⁺ + HS⁻ ⇌ [Ga(HS)(H₂O)₅]²⁺ + H₂O.", "ωB97M-V": 17.8, "PBE0-D3(BJ)": 19.1, "r²SCAN-D4": 18.1, "LC-ωPBE-D3(BJ)": 19.1, "CCSD(T)": 19.7}, {"member": "tetrazolate, as CHN₄⁻", "note": "[Ga(H₂O)₆]³⁺ + CHN₄⁻ ⇌ [Ga(CHN₄)(H₂O)₅]²⁺ + H₂O.", "ωB97M-V": 9.4, "PBE0-D3(BJ)": 10.3, "r²SCAN-D4": 9.6, "LC-ωPBE-D3(BJ)": 10.5, "CCSD(T)": 9.9}, {"member": "thiocyanate, as NCS⁻", "note": "[Ga(H₂O)₆]³⁺ + NCS⁻ ⇌ [Ga(NCS)(H₂O)₅]²⁺ + H₂O.", "ωB97M-V": 9.0, "PBE0-D3(BJ)": 10.4, "r²SCAN-D4": 10.3, "LC-ωPBE-D3(BJ)": 10.0, "CCSD(T)": 9.0}, {"member": "trifluoroacetate, as C₂F₃O₂⁻", "note": "[Ga(H₂O)₆]³⁺ + C₂F₃O₂⁻ ⇌ [Ga(C₂F₃O₂)(H₂O)₅]²⁺ + H₂O.", "ωB97M-V": 6.2, "PBE0-D3(BJ)": 6.5, "r²SCAN-D4": 6.7, "LC-ωPBE-D3(BJ)": 6.1, "CCSD(T)": 7.2}, {"member": "β-alaninate, as C₃H₆NO₂⁻", "note": "[Ga(H₂O)₆]³⁺ + C₃H₆NO₂⁻ ⇌ [Ga(C₃H₇NO₂)(OH)(H₂O)₄]²⁺ + H₂O.", "ωB97M-V": 22.5, "PBE0-D3(BJ)": 23.8, "r²SCAN-D4": 24.2, "LC-ωPBE-D3(BJ)": 23.2, "CCSD(T)": 23.7}], "agreement": {"margin": 0.5, "all methods": {"on_each_member's_sign": {"agree": 47, "disagree": 0}, "on_each_pair's_order": {"agree": 971, "disagree": 39, "too_close_to_tell": 71}}, "PBE0-D3(BJ) against ωB97M-V": {"on_each_member's_sign": {"agree": 47, "disagree": 0}, "on_each_pair's_order": {"agree": 1014, "disagree": 2, "too_close_to_tell": 65}, "mean_difference": 0.685, "mean_absolute_difference_as_percent_of_the_mean_size": 4.6, "mean_absolute_difference_in_changes_between_members_as_percent_of_their_mean_size": 8.6}, "r²SCAN-D4 against ωB97M-V": {"on_each_member's_sign": {"agree": 47, "disagree": 0}, "on_each_pair's_order": {"agree": 1012, "disagree": 6, "too_close_to_tell": 63}, "mean_difference": 0.268, "mean_absolute_difference_as_percent_of_the_mean_size": 3.6, "mean_absolute_difference_in_changes_between_members_as_percent_of_their_mean_size": 9.4}, "LC-ωPBE-D3(BJ) against ωB97M-V": {"on_each_member's_sign": {"agree": 47, "disagree": 0}, "on_each_pair's_order": {"agree": 1011, "disagree": 13, "too_close_to_tell": 57}, "mean_difference": 0.989, "mean_absolute_difference_as_percent_of_the_mean_size": 6.5, "mean_absolute_difference_in_changes_between_members_as_percent_of_their_mean_size": 12.5}, "CCSD(T) against ωB97M-V": {"on_each_member's_sign": {"agree": 37, "disagree": 0}, "on_each_pair's_order": {"agree": 615, "disagree": 8, "too_close_to_tell": 43}, "mean_difference": 1.24, "mean_absolute_difference_as_percent_of_the_mean_size": 8.2, "mean_absolute_difference_in_changes_between_members_as_percent_of_their_mean_size": 10.9}}}, {"quantity": "the product's shortest bond from the centre to that ligand, in Å", "methods_and_checks": ["B3LYP-D4 in C-PCM water, with no outer waters. Each species' form was chosen by ωB97M-V, allowing for outer waters, and so needn't be its lowest without them, or in another method."], "members": [{"member": "1,2,3-triazole, as C₂H₂N₃⁻", "note": "In [Ga(C₂H₃N₃)(OH)(H₂O)₄]²⁺.", "B3LYP-D4": 2.049}, {"member": "1,2,4-triazole, as C₂H₂N₃⁻", "note": "In [Ga(C₂H₃N₃)(OH)(H₂O)₄]²⁺.", "B3LYP-D4": 2.038}, {"member": "3-amino-1,2,4-triazole, as C₂H₃N₄⁻", "note": "In [Ga(C₂H₄N₄)(OH)(H₂O)₄]²⁺.", "B3LYP-D4": 2.006}, {"member": "5-aminotetrazolate, as CH₂N₅⁻", "note": "In [Ga(CH₃N₅)(OH)(H₂O)₄]²⁺.", "B3LYP-D4": 2.036}, {"member": "8-hydroxyquinolinate, as C₉H₆NO⁻", "note": "In [Ga(C₉H₆NO)(H₂O)₄]²⁺.", "B3LYP-D4": 1.917}, {"member": "L-alaninate, as C₃H₆NO₂⁻", "note": "In [Ga(C₃H₆NO₂)(H₂O)₄]²⁺.", "B3LYP-D4": 1.932}, {"member": "L-histidinate, as C₆H₈N₃O₂⁻", "note": "In [Ga(C₆H₈N₃O₂)(H₂O)₃]²⁺.", "B3LYP-D4": 1.972}, {"member": "L-lactate, as C₃H₅O₃⁻", "note": "In [Ga(C₃H₅O₃)(H₂O)₄]²⁺.", "B3LYP-D4": 1.913}, {"member": "L-methioninate, as C₅H₁₀NO₂S⁻", "note": "In [Ga(C₅H₁₀NO₂S)(H₂O)₄]²⁺.", "B3LYP-D4": 1.931}, {"member": "L-prolinate, as C₅H₈NO₂⁻", "note": "In [Ga(C₅H₈NO₂)(H₂O)₄]²⁺.", "B3LYP-D4": 1.926}, {"member": "L-serinate, as C₃H₆NO₃⁻", "note": "In [Ga(C₃H₆NO₃)(H₂O)₄]²⁺.", "B3LYP-D4": 1.94}, {"member": "acetate, as C₂H₃O₂⁻", "note": "In [Ga(C₂H₃O₂)(H₂O)₅]²⁺.", "B3LYP-D4": 1.931}, {"member": "acetohydroxamate, as C₂H₄NO₂⁻", "note": "In [Ga(C₂H₄NO₂)(H₂O)₄]²⁺.", "B3LYP-D4": 1.932}, {"member": "acetylacetonate, as C₅H₇O₂⁻", "note": "In [Ga(C₅H₇O₂)(H₂O)₄]²⁺.", "B3LYP-D4": 1.92}, {"member": "benzimidazole, as C₇H₅N₂⁻", "note": "In [Ga(C₇H₆N₂)(OH)(H₂O)₄]²⁺.", "B3LYP-D4": 2.004}, {"member": "benzoate, as C₇H₅O₂⁻", "note": "In [Ga(C₇H₅O₂)(H₂O)₅]²⁺.", "B3LYP-D4": 1.923}, {"member": "benzotriazole, as C₆H₄N₃⁻", "note": "In [Ga(C₆H₅N₃)(OH)(H₂O)₄]²⁺.", "B3LYP-D4": 2.043}, {"member": "bicinate, as C₆H₁₂NO₄⁻", "note": "In [Ga(C₆H₁₂NO₄)(H₂O)₂]²⁺.", "B3LYP-D4": 1.927}, {"member": "bromide, as Br⁻", "note": "In [GaBr(H₂O)₅]²⁺.", "B3LYP-D4": 2.401}, {"member": "chloride, as Cl⁻", "note": "In [GaCl(H₂O)₅]²⁺.", "B3LYP-D4": 2.242}, {"member": "cyanide, as CN⁻", "note": "In [Ga(CN)(H₂O)₅]²⁺.", "B3LYP-D4": 2.01}, {"member": "fluoride, as F⁻", "note": "In [GaF(H₂O)₅]²⁺.", "B3LYP-D4": 1.827}, {"member": "formate, as CHO₂⁻", "note": "In [Ga(CHO₂)(H₂O)₅]²⁺.", "B3LYP-D4": 1.939}, {"member": "glycinate, as C₂H₄NO₂⁻", "note": "In [Ga(C₂H₄NO₂)(H₂O)₄]²⁺.", "B3LYP-D4": 1.932}, {"member": "glycolate, as C₂H₃O₃⁻", "note": "In [Ga(C₂H₃O₃)(H₂O)₄]²⁺.", "B3LYP-D4": 1.92}, {"member": "hexafluoroacetylacetonate, as C₅HF₆O₂⁻", "note": "In [Ga(C₅HF₆O₂)(H₂O)₄]²⁺.", "B3LYP-D4": 1.961}, {"member": "hypophosphite, as H₂PO₂⁻", "note": "In [Ga(H₂PO₂)(H₂O)₅]²⁺.", "B3LYP-D4": 1.906}, {"member": "imidazole, as C₃H₃N₂⁻", "note": "In [Ga(C₃H₄N₂)(OH)(H₂O)₄]²⁺.", "B3LYP-D4": 1.997}, {"member": "iodide, as I⁻", "note": "In [GaI(H₂O)₅]²⁺.", "B3LYP-D4": 2.617}, {"member": "maltolate, as C₆H₅O₃⁻", "note": "In [Ga(C₆H₅O₃)(H₂O)₄]²⁺.", "B3LYP-D4": 1.916}, {"member": "methanesulfonate, as CH₃O₃S⁻", "note": "In [Ga(CH₃O₃S)(H₂O)₅]²⁺.", "B3LYP-D4": 1.946}, {"member": "methanethiolate, as CH₃S⁻", "note": "In [Ga(CH₃S)(H₂O)₅]²⁺.", "B3LYP-D4": 2.266}, {"member": "nitrate, as NO₃⁻", "note": "In [Ga(NO₃)(H₂O)₅]²⁺.", "B3LYP-D4": 1.992}, {"member": "nitrite, as NO₂⁻", "note": "In [Ga(NO₂)(H₂O)₅]²⁺.", "B3LYP-D4": 1.951}, {"member": "peroxide, as HO₂⁻", "note": "In [Ga(HO₂)(H₂O)₅]²⁺.", "B3LYP-D4": 1.905}, {"member": "phenolate, as C₆H₅O⁻", "note": "In [Ga(C₆H₅O)(H₂O)₅]²⁺.", "B3LYP-D4": 1.863}, {"member": "phosphate, as H₂PO₄⁻", "note": "In [Ga(H₂PO₄)(H₂O)₅]²⁺.", "B3LYP-D4": 1.91}, {"member": "picolinate, as C₆H₄NO₂⁻", "note": "In [Ga(C₆H₄NO₂)(H₂O)₄]²⁺.", "B3LYP-D4": 1.942}, {"member": "pyrazole, as C₃H₃N₂⁻", "note": "In [Ga(C₃H₄N₂)(OH)(H₂O)₄]²⁺.", "B3LYP-D4": 2.018}, {"member": "silicate, as H₃SiO₄⁻", "note": "In [Ga(H₃SiO₄)(H₂O)₅]²⁺.", "B3LYP-D4": 1.868}, {"member": "succinimidate, as C₄H₄NO₂⁻", "note": "In [Ga(C₄H₅NO₂)(OH)(H₂O)₄]²⁺.", "B3LYP-D4": 2.023}, {"member": "sulfamate, as H₂NSO₃⁻", "note": "In [Ga(H₂NSO₃)(H₂O)₅]²⁺.", "B3LYP-D4": 1.977}, {"member": "sulfide, as HS⁻", "note": "In [Ga(HS)(H₂O)₅]²⁺.", "B3LYP-D4": 2.277}, {"member": "tetrazolate, as CHN₄⁻", "note": "In [Ga(CHN₄)(H₂O)₅]²⁺.", "B3LYP-D4": 1.983}, {"member": "thiocyanate, as NCS⁻", "note": "In [Ga(NCS)(H₂O)₅]²⁺.", "B3LYP-D4": 1.912}, {"member": "trifluoroacetate, as C₂F₃O₂⁻", "note": "In [Ga(C₂F₃O₂)(H₂O)₅]²⁺.", "B3LYP-D4": 1.952}, {"member": "β-alaninate, as C₃H₆NO₂⁻", "note": "In [Ga(C₃H₇NO₂)(OH)(H₂O)₄]²⁺.", "B3LYP-D4": 1.962}]}]}